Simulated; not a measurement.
{"formula": "CdInPSe", "space_group": "R3m", "property": "point defect", "of": {"defect": "P vacancy"}, "method": {"name": "HSE06 supercell at one k-point, with the atoms held where r²SCAN+rVV10 left them after a search in PBEsol, and corrected for its size", "program": "VASP 6.6.1, with our DFT code for the band gap and the permittivities, and pydefect 0.10.1 for the correction", "known_error": "Seven anion vacancies' levels were 0.5 eV from measured ones on average."}, "notes": ["Charges from +3 to −3 were calculated, in a supercell of 48 atoms whose images lie 11.2 Å apart. There, at one mean-value k-point, away from Γ, VASP relaxed 19 defect structures with PBEsol, and then, with r²SCAN+rVV10, the best at each charge that the defect held. A relaxation stops, often at its first step in the second functional, once it is predicted to gain under 4 meV more in the first or 8 meV in the second, and that gain is counted. One that runs out of steps may have up to 50 meV left. The size correction (after Kumagai and Oba) uses a static permittivity of 11.3 to 11.4 by axis."], "caution": "Some of these results are doubtful; see the notes after them.", "structure": {"cell": {"a": 4.211, "c": 20.953}, "sites": [["Cd", "3a", 0, 0, 0], ["In", "3a", 0, 0, 0.4903], ["P", "3a", 0, 0, 0.1207], ["Se", "3a", 0, 0, 0.6165]], "relaxed_in": "r²SCAN+rVV10", "starting_structure": "a calculated one, made by putting other elements into a structure from the Materials Project or the Crystallography Open Database and relaxing it with the learned potential PET-OMat"}, "values": {"host_band_gap_eV": 1.36, "stable_charges": [3, 1, -1], "further_charges_may_be_stable": true, "transition_levels": [{"charges": "+3/+1", "above_valence_band_eV": 0.53, "below_conduction_band_eV": 0.83}, {"charges": "+1/-1", "above_valence_band_eV": 1.07, "below_conduction_band_eV": 0.29}]}, "ground_state": {"method": "r²SCAN+rVV10", "program": "our DFT code", "energy_above_hull_meV_per_atom": 18, "magnetic_order": "none"}, "notes_on_the_results": {"notes": ["VASP then ran HSE06 on five of the defect's structures and on the perfect cell, with the atoms held. Those are the states that were stable in r²SCAN or might become so, and the hybrid hasn't tested any other charge. The valence-band top is the perfect cell's highest level, moved by r²SCAN's step from its k-point to the true top, and the gap of 1.4 eV is HSE06's by our DFT code.", "As the Fermi level rises through the gap, the defect's charge goes from +3 to +1, then −1. (+3/+1) lies 0.53 eV above the valence-band top and 0.83 eV below the conduction-band bottom. It takes more than one electron at once (negative U), and there the charge +2 lies 0.28 eV higher. (+1/−1) lies 1.07 eV above the valence-band top and 0.29 eV below the conduction-band bottom. It takes more than one electron at once, but there the charge 0 lies 0.04 eV higher, so near that a negative U isn't shown.", "Counting from the valence-band top, the study from r²SCAN+rVV10's energies, in the same gap, has (+3/+1) at 0.32 eV; (+1/−1) at 0.91 eV.", "At a charge of +3, its nearest Cd (at first 2.53 Å away) moves about 0.8 Å outwards, and its 3 nearest In (at first 2.55 Å away) move about 0.65 Å outwards. At a charge of +1, its nearest Cd (at first 2.53 Å away) moves about 0.65 Å inwards, and its 3 nearest In (at first 2.55 Å away) move by up to 0.5 Å outwards and 0.4 Å inwards. At a charge of −1, its nearest Cd (at first 2.53 Å away) moves about 0.5 Å inwards, and its 3 nearest In (at first 2.55 Å away) move about 0.3 Å inwards.", "The study in r²SCAN has these doubts, which the hybrid hasn't tested. With the Fermi level at the valence-band top, Se on P's site and a distant vacancy of Se together cost 1.3 eV less, so there this vacancy may turn into such a pair.", "The remaining notes are on the crystal's structure and ground state.", "At its size, the gap in r²SCAN+rVV10 is typically 20 to 40% too narrow, by our tests, and can be under half the real one."]}, "run_times": {"this_property": ["Our DFT code, r²SCAN single point, 2 runs (4 atoms): 6 s (108 k-points) and 8 s (392 k-points) on 4 vCPUs (AMD EPYC).", "Our DFT code, r²SCAN single point with band energies, 5 runs (4 atoms): from 7 s (242 k-points, bands at 12 k-points) to 17 s (242 k-points, bands at 150 k-points) on 4 vCPUs (AMD EPYC), summing to 50 s.", "Our DFT code, HSE06 single point with band energies (4 atoms, 196 k-points, bands at 1 k-point): 36 s on 16 vCPUs (AMD EPYC).", "Our DFT code, r²SCAN DFPT Γ-point phonons, permittivity and Born charges with their ground state (4 atoms, 242 k-points, 1,323-point k-mesh for the density and further k-points of its own for the field's response): 41 s on 16 vCPUs (AMD EPYC).", "pydefect, finite-size charge corrections, 26 runs: 2 to 3 s each on 4 vCPUs, summing to 64 s.", "Its runs, timed or not, include those on the perfect crystal, and the semilocal search for the defect's structures."]}}